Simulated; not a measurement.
{"step": "MoBr4* → MoBr3* + Br*", "covered_by": "O*, 12 in the cell, or 10.7 a nm²", "face": "Mo(110)", "about": "Part of a network of reactions for the thermal atomic layer deposition of Mo on itself. The slab was cut from the crystal at rev-vdW-DF2's lattice (a = 3.149 Å), and is 6.7 Å thick, with its lowest 50% of atoms held. In rev-vdW-DF2's tests of this slab with Cl, CO and an adatom, a finer k-mesh than the energies' moved an energy of adsorption by up to 0.03 eV (1.5%), a wider cell (where the site was the same) by 0.02 eV (0.8%), and more held layers by 0.02 eV (0.9%), where the percentages are of those energies' mean size. ", "method": "Plane-wave PAW DFT in our DFT code. rev-vdW-DF2 made the structures and vibrations, from starts that learned potentials proposed, and r²SCAN+rVV10, optB88-vdW and RPBE are single points on those structures. optB88-vdW is close kin to rev-vdW-DF2, so their agreement shows little. RPBE has no dispersion, so it binds large fragments too weakly, to the slab and to each other. A star marks what is adsorbed. Energies are electronic, with no zero-point energy unless they say so. PET-MAD ran with D3 dispersion. The slab is Mo64, with its lowest 32 atoms held, in a cell of 1.12 nm² by 25 Å, with a dipole correction. Its k-mesh is 2×2 shifted for structures and 3×3 for energies, which are extrapolated from a Gaussian smearing of 0.2 eV. Each energy had a search for lower electronic states. rev-vdW-DF2's also tested for a magnet, and the other methods have spin only where it found one. In a bond or a structure the slab's atoms are marked (s) and the layer's (l), and z is from the slab's highest atom under the layer alone. Atoms count as bonded within 1.22 times the sum of their covalent radii plus 0.1 Å, and hollows of different stacking aren't told apart. Wavenumbers are with the slab held still, so by the reduced mass the stretch of a bond to one of its atoms is too low, by up to about half where that atom is much the lighter. The layer is held still too, so the stretch of a heavy atom's bond to one of its light atoms can be several times too low. The layer's copies are spectators, and whatever the equation names is added to them. Every structure has that same count, which stay whole on the slab but are arranged anew, and its energy is taken against the layer alone, as its own search arranged it, which needn't be the lowest way. What is added can squeeze the spectators into the rest of a small cell, which can cost more than on a wide face at this coverage. Only a metal atom that is added, bare or in a complex, may bond to spectators, and not if one of its ligands is their like. Any other bond to one counts as another species, and so as another step. Whether such a layer would form, or last at a process's temperature, isn't tested here. Each reactant and product is at its lowest found, in a cell of its own with the whole layer. But MoBr4* was sought by landing the free molecule, so a lower form may lie behind a barrier. A path may pass through such a form, and the values still count from the given one.", "the_layer_alone_in_rev-vdW-DF2": {"copies_by_their_bonds": {"O to 3 Mo": 11, "O to 4 Mo": 1}}, "search": "The learned potential PET-MAD began 18 scans and 40 guesses with the bonds half made, tried tops in 64 further arrangements of the spectators, and refined the lowest. DFT tried 3 of its lowest paths, and a lower one may exist. Moves between sites, of the spectators too, are taken to be faster than the step.", "known_errors": ["Against 15 barriers of small molecules on Ru, Rh, Ir and NiAl, derived from measurements (three are those of functionals that match molecular beams, one of them RPBE), the mean absolute error was 0.41 eV (46% of the mean size) in rev-vdW-DF2, 0.50 (55%) in r²SCAN+rVV10, 0.35 (39%) in optB88-vdW and 0.16 (18%) in RPBE. On average rev-vdW-DF2 put the 7 from the gas 0.56 eV (77%) too low, the 5 splittings on the surface 0.29 eV (31%) too low and the 3 recombinations 0.28 eV (22%) too high. In rev-vdW-DF2, 29 differences between them of over 0.2 eV (0.87 on average) were 58% off, and 86% had the right sign. So rev-vdW-DF2 missed our pass mark (0.2 eV and 25%, with differences under 50% off and 85% right in sign). RPBE met it. Trends between faces are barely tested. No measured case had a halogen, a precursor or a large ligand, or was on Mo or a silicide.", "In all 26 whole reactions that were checked against tabulated enthalpies (of metal halides, carbonyls and RuO₄), all four methods put the way from the gaseous precursor to the film too far uphill, by a mean 1.6 to 1.9 eV a molecule (47% to 57% of the mean size). Their spread doesn't show this error, and how it's shared among the steps is unknown.", "That check is of clean faces. Among spectators only two values were checked, water's binding among O on Ru and CO's barrier to burning among O on Rh (with 0.44 of a layer, against the measured 0.5), and the mean absolute error was 0.18 eV (20% of the mean size) in rev-vdW-DF2, 0.33 (37%) in r²SCAN+rVV10, 0.18 (21%) in optB88-vdW and 0.27 (30%) in RPBE. These are too few for a pass.", "A lower arrangement may exist. A fragment that is no step's reactant has seldom had such a start.", "Of 161 random states and tops on covered faces, a search twice as long from another seed found one lower by over 0.1 eV for 29 (18%), by 1.12 eV at most, and only a higher one for 25. It found one for 1 of the 2 that had none.", "In 14 random cases with no spin in the narrower cells, VASP's r²SCAN+rVV10 gave the saddles' heights over their two ends within 0.008 eV of this program's on average (1.0% of their mean size), and 0.04 eV at worst."], "outcome": "The top is a saddle that was converged on DFT's forces, with a negative curvature along its mode. DFT relaxations from its two sides gave the structures before and after it. Those could stop at 0.05 eV/Å, so either may be a shelf and no true minimum.", "top_above_the_reactants_eV": {"covered": {"rev-vdW-DF2": 0.07, "r²SCAN+rVV10": 0.1, "optB88-vdW": 0.05, "RPBE": 0.06, "range": "0.05 eV, of values near zero (0.05 eV without RPBE)"}}, "top_above_the_free_molecule_eV": {"covered": {"rev-vdW-DF2": -3.08, "r²SCAN+rVV10": -3.16, "optB88-vdW": -2.87, "RPBE": -0.42, "range": "2.74 eV, 115% of their mean size (0.29 eV without RPBE)", "signs": "agree"}}, "entrance": "PET-MAD pressed the molecule through the layer onto the slab and lifted it off in several ways, and DFT relaxed only the highest point of the lowest one or two, with the height of its centre held and springs that keep its bonds from stretching far, which can raise it. A point whose layer then moved by over 0.8 Å is passed over, so the easiest way in may be lower. It lay 3.7 Å from the slab, and at -0.49 eV against the free molecule in rev-vdW-DF2. So no clear barrier over the gas was seen, but the potential may hide one further in. The layer moved by up to 0.5 Å in that relaxation, so a point further in may lie higher.", "rates": {"about": "By transition-state theory, at kT/h over the highest in free energy of the top and the two sides, with no tunnelling, diffusion or count of equivalent paths. Where two fragments meet, a constant is per site, and is to be multiplied by both coverages. The adsorbate's atoms vibrate harmonically on a rigid slab, with imaginary modes and those under 50 cm⁻¹ raised to that, which understates the entropy of what is loosely bound. They leave out the layer's own vibrations and the entropy of its arrangements. The products apart have no energy here, so no rise to them is counted.", "°C": [200, 300, 400], "forward": {"rev-vdW-DF2_zero_point_change_to_the_top_eV": -0.01, "rev-vdW-DF2_prefactor_over_the_top_at_300_°C_per_s": "4.5e+12", "log10_rate_constant_per_s": {"rev-vdW-DF2": [12.0, 12.1, 12.2], "r²SCAN+rVV10": [11.7, 11.9, 12.0], "optB88-vdW": [12.2, 12.3, 12.4], "RPBE": [12.2, 12.3, 12.3], "range": [0.5, 0.4, 0.4], "range_without_RPBE": [0.5, 0.4, 0.4]}}, "from_the_gas": {"about": "Of an ideal gas that is trapped at every collision, and then either leaves or takes this step, on 15 sites a nm². It assumes a free way to where the path begins, which may be a ready hole in the layer, so the real chance may be orders of magnitude lower.", "collisions_per_site_and_s_at_10_Pa": [4000.0, 3600.0, 3300.0], "log10_chance_per_collision_if_the_way_in_is_free": {"rev-vdW-DF2": [0.0, 0.0, 0.0], "r²SCAN+rVV10": [0.0, 0.0, 0.0], "optB88-vdW": [0.0, 0.0, 0.0], "RPBE": [-3.3, -3.8, -4.2], "range": [3.3, 3.8, 4.2], "range_without_RPBE": [0.0, 0.0, 0.0]}}}, "in_rev-vdW-DF2": {"apart": {"MoBr4*": "Mo to 4 Mo; Br to 3 Mo (×3); Mo to a spectator's O", "Br*": "Br to 3 Mo"}, "along_the_path": {"before": {"eV_against_the_top_on_the_structures_mesh": -0.04, "parting_Mo1–Br5_Å": 2.58, "bonded": "Mo to 4 Mo; Br to 3 Mo (×2); Br to 1 Mo; Mo to a spectator's O"}, "top": {"eV_against_the_top_on_the_structures_mesh": 0.0, "parting_Mo1–Br5_Å": 2.77, "bonded": "Mo to 4 Mo; Br to 3 Mo (×2); Br to 2 Mo; Mo to a spectator's O"}, "after": {"eV_against_the_top_on_the_structures_mesh": -0.28, "parting_Mo1–Br5_Å": 3.49, "bonded": "Mo to 4 Mo; Br to 3 Mo (×2); Br to 2 Mo; Mo to a spectator's O"}}, "at_the_top": {"bonds_to_the_slab_Å": {"Mo1–Mo(s)": [2.58, 2.71, 2.8, 2.96], "Br2–Mo(s)": [2.62, 2.83, 2.89], "Br4–Mo(s)": [2.72, 2.91, 3.13], "Br5–Mo(s)": [2.65, 3.12]}, "own_bonds_Å": {"Mo1–Br2": 2.91, "Mo1–Br3": 2.51, "Mo1–Br4": 2.56, "Mo1–Br5": 2.77}, "bader_charge_e": -0.4, "bader_charges_e": {"Mo1": 1.01, "Br2": -0.3, "Br3": -0.43, "Br4": -0.32, "Br5": -0.37}, "work_function_eV": {"the_layer_alone": 5.94, "with_it": 6.08}, "wavenumbers_cm-1": "26i 51 66 80 93 96 112 127 134 141 151 163 175 235 268", "to_the_nearest_spectators_Å": ["Mo1–O(l) 2.09", "Br2–O(l) 2.80", "Br4–O(l) 2.88"], "structure_Å": "Mo1 0.00 0.00 1.87; Br2 -2.21 -1.89 2.11; Br3 -0.10 -0.36 4.35; Br4 2.39 0.83 2.28; Br5 -1.15 2.46 2.37; Mo(s) -0.83 -1.19 -0.27; Mo(s) -1.56 1.37 -0.01; Mo(s) 1.88 -1.08 -0.15; Mo(s) 1.13 1.59 -0.01; Mo(s) -3.52 -1.12 -0.03; Mo(s) -2.57 -3.71 -0.10; Mo(s) 3.86 1.53 -0.14; Mo(s) -2.49 4.00 0.02; O(l) 0.51 -1.90 1.17; O(l) -3.11 0.55 1.06; O(l) 1.50 3.27 1.05"}}, "notes": ["The clean face's top is no saddle."], "doubts": ["Some of these results are doubtful; see the notes after them."], "notes_on_the_results": {"doubts": ["On PET-MAD 13 of 56 starts of MoBr4* broke up, so it may split where it reaches the slab, as most of those starts put it in a ready hole in the layer. Its state is only the lowest that stayed whole.", "In rev-vdW-DF2 4 of 6 starts of MoBr4* on the clean face didn't stay as they were. The lowest of those became Mo* + 4 Br*, 1.16 eV below the given state, which may be short-lived.", "On PET-MAD 110 of 112 starts of MoBr4* on the clean face broke up, so it may split as it lands. Its state is only the lowest that stayed whole."]}, "run_times": ["a search for a fragment's layers with the learned potential PET-MAD (89 atoms): 1,288 s on 16 vCPUs (AMD EPYC).", "anneals by molecular dynamics, and relaxations with a learned potential, and not DFT (76 atoms): 125 s on one shared H100.", "relaxations with a learned potential, and not DFT (76 atoms): 2 s on one shared H100.", "rev-vdW-DF2 relaxation of a slab in our DFT code, 5 runs (76 atoms): 40 to 139 s each on 16 vCPUs (AMD EPYC).", "rev-vdW-DF2 single point on a slab in our DFT code, with a search for lower electronic states, 4 runs (76 to 81 atoms): 20 to 1,378 s each on 16 vCPUs (AMD EPYC, Intel Xeon).", "a search for a fragment's poses with the learned potential PET-MAD (69 atoms): 486 s on 16 vCPUs (AMD EPYC).", "a search for a step's saddles with the learned potential PET-MAD, 2 runs (69 to 81 atoms): 613 to 1,816 s each on 16 vCPUs (AMD EPYC, Intel Xeon).", "a search for a fragment's poses among spectators with the learned potential PET-MAD (81 atoms): 457 s on 16 vCPUs (Intel Xeon).", "rev-vdW-DF2 search for a saddle and its ends in our DFT code, with the learned potential PET-MAD choosing the steps (81 atoms): 663 s on 16 vCPUs (AMD EPYC).", "r²SCAN+rVV10 single point on a slab in our DFT code, with a search for lower electronic states, 2 runs (76 to 81 atoms): 150 to 298 s each on 16 vCPUs (AMD EPYC).", "optB88-vdW single point on a slab in our DFT code, with a search for lower electronic states, 2 runs (76 to 81 atoms): 68 to 89 s each on 16 vCPUs (AMD EPYC).", "RPBE single point on a slab in our DFT code, with a search for lower electronic states, 2 runs (76 to 81 atoms): 35 to 139 s each on 16 vCPUs (AMD EPYC, Intel Xeon).", "rev-vdW-DF2 force constants of an adsorbate by finite differences in our DFT code (81 atoms): 482 s on 16 vCPUs (AMD EPYC)."]}